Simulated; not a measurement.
{"step": "O2* → 2 O*", "covered_by": "CO*, 10 in the cell, or 9.8 a nm²", "face": "Ru(0001)", "about": "Part of a network of reactions for the thermal atomic layer deposition of Ru on itself. The slab was cut from the crystal at rev-vdW-DF2's lattice (a = 2.711, c = 4.276 Å), and is 6.4 Å thick, with its lowest 50% of atoms held. In rev-vdW-DF2's tests of this slab with Cl, CO and an adatom, a finer k-mesh than the energies' moved an energy of adsorption by up to 0.01 eV (0.5%), a wider cell (where the site was the same) by 0.01 eV (0.6%), and more held layers by 0.07 eV (3.3%), where the percentages are of those energies' mean size.", "method": "Plane-wave PAW DFT in our DFT code. rev-vdW-DF2 made the structures and vibrations, from starts that learned potentials proposed, and r²SCAN+rVV10, optB88-vdW and RPBE are single points on those structures. optB88-vdW is close kin to rev-vdW-DF2, so their agreement shows little. RPBE has no dispersion, so it binds large fragments too weakly, to the slab and to each other. A star marks what is adsorbed. Energies are electronic, with no zero-point energy unless they say so. PET-MAD ran with D3 dispersion. The slab is Ru64, with its lowest 32 atoms held, in a cell of 1.02 nm² by 22.5 Å, with a dipole correction. Its k-mesh is 2×2 shifted for structures and 3×3 shifted for energies, which are extrapolated from a Gaussian smearing of 0.2 eV. Each energy had a search for lower electronic states. rev-vdW-DF2's also tested for a magnet, and the other methods have spin only where it found one. In a bond or a structure the slab's atoms are marked (s) and the layer's (l), and z is from the slab's highest atom under the layer alone. Atoms count as bonded within 1.22 times the sum of their covalent radii plus 0.1 Å, and hollows of different stacking aren't told apart. Wavenumbers are with the slab held still, so by the reduced mass the stretch of a bond to one of its atoms is too low, by up to about half where that atom is much the lighter. The layer is held still too, so the stretch of a heavy atom's bond to one of its light atoms can be several times too low. The layer's copies are spectators, and whatever the equation names is added to them. Every structure has that same count, which stay whole on the slab but are arranged anew, and its energy is taken against the layer alone, as its own search arranged it, which needn't be the lowest way. What is added can squeeze the spectators into the rest of a small cell, which can cost more than on a wide face at this coverage. Only a metal atom that is added, bare or in a complex, may bond to spectators, and not if one of its ligands is their like. Any other bond to one counts as another species, and so as another step. Whether such a layer would form, or last at a process's temperature, isn't tested here. Each reactant and product is at its lowest found, in a cell of its own with the whole layer. But O2* was sought by landing the free molecule, so a lower form may lie behind a barrier. A path may pass through such a form, and the values still count from the given one.", "the_layer_alone_in_rev-vdW-DF2": {"copies_by_their_bonds": {"C to 3 Ru": 7, "C to 1 Ru": 3}}, "search": "The learned potential PET-MAD began 18 scans and 40 guesses with the bonds half made, tried tops in 112 further arrangements of the spectators, and refined the lowest. DFT tried 3 of its lowest paths, and a lower one may exist. Moves between sites, of the spectators too, are taken to be faster than the step.", "known_errors": ["Against 15 barriers of small molecules on Ru, Rh, Ir and NiAl, derived from measurements (three are those of functionals that match molecular beams, one of them RPBE), the mean absolute error was 0.41 eV (46% of the mean size) in rev-vdW-DF2, 0.50 (55%) in r²SCAN+rVV10, 0.35 (39%) in optB88-vdW and 0.16 (18%) in RPBE. On average rev-vdW-DF2 put the 7 from the gas 0.56 eV (77%) too low, the 5 splittings on the surface 0.29 eV (31%) too low and the 3 recombinations 0.28 eV (22%) too high. In rev-vdW-DF2, 29 differences between them of over 0.2 eV (0.87 on average) were 58% off, and 86% had the right sign. So rev-vdW-DF2 missed our pass mark (0.2 eV and 25%, with differences under 50% off and 85% right in sign). RPBE met it. Trends between faces are barely tested. No measured case had a halogen, a precursor or a large ligand, or was on Mo or a silicide.", "That check is of clean faces. Among spectators only two values were checked, water's binding among O on Ru and CO's barrier to burning among O on Rh (with 0.44 of a layer, against the measured 0.5), and the mean absolute error was 0.18 eV (20% of the mean size) in rev-vdW-DF2, 0.33 (37%) in r²SCAN+rVV10, 0.18 (21%) in optB88-vdW and 0.27 (30%) in RPBE. These are too few for a pass.", "A lower arrangement may exist. A fragment that is no step's reactant has seldom had such a start.", "Of 161 random states and tops on covered faces, a search twice as long from another seed found one lower by over 0.1 eV for 29 (18%), by 1.12 eV at most, and only a higher one for 25. It found one for 1 of the 2 that had none.", "In 14 random cases with no spin in the narrower cells, VASP's r²SCAN+rVV10 gave the saddles' heights over their two ends within 0.008 eV of this program's on average (1.0% of their mean size), and 0.04 eV at worst."], "outcome": "The top is a saddle that was converged on DFT's forces, with a negative curvature along its mode. DFT relaxations from its two sides gave the structures before and after it. Those could stop at 0.05 eV/Å, so either may be a shelf and no true minimum.", "top_above_the_reactants_eV": {"covered": {"rev-vdW-DF2": 0.11, "r²SCAN+rVV10": 0.15, "optB88-vdW": 0.06, "RPBE": 0.13, "range": "0.09 eV, 80% of their mean size (0.09 eV without RPBE)"}}, "top_above_the_free_molecule_eV": {"covered": {"rev-vdW-DF2": -1.76, "r²SCAN+rVV10": -1.68, "optB88-vdW": -1.84, "RPBE": -0.6, "range": "1.24 eV, 84% of their mean size (0.16 eV without RPBE)", "signs": "agree"}}, "top_above_the_products_eV": {"covered": {"rev-vdW-DF2": 3.35, "r²SCAN+rVV10": 3.59, "optB88-vdW": 3.38, "RPBE": 3.28, "range": "0.31 eV, 9% of their mean size (0.24 eV without RPBE)"}}, "reaction_energy_eV": {"covered": {"rev-vdW-DF2": -3.24, "r²SCAN+rVV10": -3.44, "optB88-vdW": -3.32, "RPBE": -3.15, "range": "0.29 eV, 9% of their mean size (0.20 eV without RPBE)", "signs": "agree"}}, "rates": {"about": "By transition-state theory, at kT/h over the highest in free energy of the top and the two sides, with no tunnelling, diffusion or count of equivalent paths. Where two fragments meet, a constant is per site, and is to be multiplied by both coverages. The adsorbate's atoms vibrate harmonically on a rigid slab, with imaginary modes and those under 50 cm⁻¹ raised to that, which understates the entropy of what is loosely bound. They leave out the layer's own vibrations and the entropy of its arrangements.", "°C": [200, 300, 400], "forward": {"rev-vdW-DF2_zero_point_change_to_the_top_eV": -0.03, "rev-vdW-DF2_prefactor_over_the_top_at_300_°C_per_s": "7.5e+12", "log10_rate_constant_per_s": {"rev-vdW-DF2": [12.0, 12.2, 12.3], "r²SCAN+rVV10": [11.6, 11.8, 12.0], "optB88-vdW": [12.5, 12.6, 12.7], "RPBE": [11.7, 12.0, 12.1], "range": [0.9, 0.8, 0.7], "range_without_RPBE": [0.9, 0.8, 0.7]}}, "backward": {"rev-vdW-DF2_zero_point_change_to_the_top_eV": -0.04, "rev-vdW-DF2_prefactor_over_the_top_at_300_°C_per_s": "1.4e+13", "log10_rate_constant_per_s": {"rev-vdW-DF2": [-22.2, -16.0, -11.6], "r²SCAN+rVV10": [-24.7, -18.1, -13.4], "optB88-vdW": [-22.5, -16.2, -11.8], "RPBE": [-21.5, -15.4, -11.1], "range": [3.2, 2.7, 2.3], "range_without_RPBE": [2.5, 2.1, 1.8]}}, "from_the_gas": {"about": "Of an ideal gas that is trapped at every collision, and then either leaves or takes this step, on 15 sites a nm². It assumes a free way to where the path begins, which may be a ready hole in the layer, so the real chance may be orders of magnitude lower.", "collisions_per_site_and_s_at_10_Pa": [14000.0, 13000.0, 12000.0], "log10_chance_per_collision_if_the_way_in_is_free": {"rev-vdW-DF2": [0.0, 0.0, 0.0], "r²SCAN+rVV10": [0.0, 0.0, 0.0], "optB88-vdW": [0.0, 0.0, 0.0], "RPBE": [0.0, 0.0, -0.1], "range": [0.0, 0.0, 0.1], "range_without_RPBE": [0.0, 0.0, 0.0]}}}, "in_rev-vdW-DF2": {"apart": {"O2*": "O to 1 Ru; O to 2 Ru", "O*": "O to 3 Ru"}, "along_the_path": {"before": {"eV_against_the_top_on_the_structures_mesh": -0.07, "parting_O1–O2_Å": 1.44, "bonded": "O to 1 Ru; O to 2 Ru"}, "top": {"eV_against_the_top_on_the_structures_mesh": 0.0, "parting_O1–O2_Å": 1.63, "bonded": "O to 1 Ru; O to 2 Ru"}, "after": {"eV_against_the_top_on_the_structures_mesh": -3.21, "parting_O1–O2_Å": 3.16, "bonded": "O to 3 Ru (×2)"}}, "at_the_top": {"bonds_to_the_slab_Å": {"O1–Ru(s)": [1.87], "O2–Ru(s)": [2.06, 2.06]}, "own_bonds_Å": {"O1–O2": 1.63}, "bader_charge_e": -0.93, "bader_charges_e": {"O1": -0.44, "O2": -0.5}, "work_function_eV": {"the_layer_alone": 6.91, "with_it": 6.91}, "wavenumbers_cm-1": "463i 241 246 307 477 560", "to_the_nearest_spectators_Å": ["O2–C(l) 2.65", "O1–C(l) 2.73", "O1–C(l) 2.74"], "structure_Å": "O1 0.00 0.00 1.74; O2 0.01 -1.61 1.55; Ru(s) 0.01 0.57 -0.04; Ru(s) 1.32 -1.84 -0.02; Ru(s) -1.31 -1.84 -0.02; C(l) 0.01 -4.25 1.83; C(l) -2.68 0.50 1.83; C(l) 2.69 0.49 1.83"}}, "notes": ["On the clean face's lowest proposed path DFT found no saddle, as it only falls towards the products, so there is no top to compare."], "doubts": ["The barrier to getting through the layer from the gas has no estimate here, and may be what limits this step."], "run_times": ["a search for a fragment's layers with the learned potential PET-MAD (104 atoms): 2,716 s on 16 vCPUs (AMD EPYC).", "anneals by molecular dynamics, and relaxations with a learned potential, and not DFT (84 atoms): 67 s on one shared H100.", "relaxations with a learned potential, and not DFT (84 atoms): 2 s on one shared H100.", "rev-vdW-DF2 relaxation of a slab in our DFT code, 4 runs (84 atoms): 60 to 220 s each on 16 vCPUs (AMD EPYC, Intel Xeon).", "rev-vdW-DF2 single point on a slab in our DFT code, with a search for lower electronic states, 3 runs (84 to 86 atoms): 22 to 364 s each on 16 vCPUs (AMD EPYC).", "a search for a fragment's poses with the learned potential PET-MAD (66 atoms): 117 s on 16 vCPUs (AMD EPYC).", "a search for a step's saddles with the learned potential PET-MAD, 2 runs (66 to 86 atoms): 475 to 1,635 s each on 16 vCPUs (AMD EPYC).", "a search for a fragment's poses among spectators with the learned potential PET-MAD (86 atoms): 596 s on 16 vCPUs (Intel Xeon).", "rev-vdW-DF2 search for a saddle and its ends in our DFT code, with the learned potential PET-MAD choosing the steps (86 atoms): 1,892 s on 16 vCPUs (Intel Xeon).", "r²SCAN+rVV10 single point on a slab in our DFT code, with a search for lower electronic states, 2 runs (84 to 86 atoms): 137 to 267 s each on 16 vCPUs (AMD EPYC, Intel Xeon).", "optB88-vdW single point on a slab in our DFT code, with a search for lower electronic states, 2 runs (84 to 86 atoms): 42 to 54 s each on 16 vCPUs (AMD EPYC).", "RPBE single point on a slab in our DFT code, with a search for lower electronic states, 2 runs (84 to 86 atoms): 32 to 104 s each on 16 vCPUs (AMD EPYC, Intel Xeon).", "rev-vdW-DF2 force constants of an adsorbate by finite differences in our DFT code (86 atoms): 524 s on 16 vCPUs (Intel Xeon)."]}